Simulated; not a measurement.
{"formula": "CeCuNTe", "space_group": "P4/nmm", "property": "Bader charges", "method": {"name": "r²SCAN, with Bader's analysis of the density", "program": "our DFT code", "known_error": "In our tests on over 100 crystals, our DFT code's and VASP's mean charges of an element differed by 0.01 e in the median, and by about 0.3 e at most, in perchlorates, where our DFT code's match a calculation with all the electrons."}, "notes": ["A Bader charge is not an oxidation state: in a salt it's usually smaller, and in an alloy it also counts how the atoms share the space.", "Our own script averages the atoms' charges, and gives any maximum of the density on a bond between two like atoms of a non-metal or metalloid to those atoms.", "The values leave out spin–orbit coupling.", "The remaining notes are on the crystal's structure and ground state.", "The ground state's two gaps alone don't show whether spin–orbit coupling has inverted the bands.", "r²SCAN puts Cu's and Ag's filled d levels too high, so such a compound's gap is typically 0.6 to 1.1 eV too narrow, and can close.", "With spin–orbit coupling a gap in r²SCAN is usually too narrow, unless the bands are inverted, so it needn't be nearer the real one than the gap without."], "structure": {"origin_choice": 2, "cell": {"a": 4.052, "c": 9.425}, "sites": [["Ce", "2c", 0.25, 0.25, 0.3848], ["Cu", "2a", 0.75, 0.25, 0], ["N", "2b", 0.75, 0.25, 0.5], ["Te", "2c", 0.25, 0.25, 0.8211]], "relaxed_in": "r²SCAN", "starting_structure": "a calculated one, made by putting other elements into a structure from the Materials Project or the Crystallography Open Database and relaxing it with the learned potential PET-OMat"}, "values": {"mean_charges_e": {"Ce": 1.96, "Cu": 0.23, "N": -1.45, "Te": -0.75}, "mean_basin_volumes_Å3": {"Ce": 18.3, "Cu": 14.4, "N": 13.2, "Te": 31.5}}, "ground_state": {"method": "r²SCAN", "program": "our DFT code", "energy_above_hull_meV_per_atom": 2, "magnetic_order": "none"}, "run_times": {"this_property": ["Our DFT code, r²SCAN single point with Bader charges (8 atoms, 256 k-points): 51 s on 4 vCPUs (Intel Xeon)."]}}